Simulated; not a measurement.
{"series": "Reduction of V(V) with 1 × L, at a net charge of +1, to V(IV), with a proton for each electron", "what_changes": "the ligand L", "about": "These values are gathered from the members' own records, and the series may have further members that aren't given here. A pair of members is compared in the methods that have both. The methods disagree on it if two put it in opposite orders, each by more than any stated margin, and it's otherwise too close to tell if one is within that margin. Signs are counted likewise. A percentage is null where the mean size is within the margin. Agreement between methods doesn't show that they're right.", "quantities": [{"quantity": "standard potential against the hydrogen electrode, in V, with 12 outer waters", "methods_and_checks": ["Single points in def2-TZVPD and SMD water, with any CCSD(T) in a local approximation (DLPNO) and near its basis limit, on B3LYP-D4's structures and vibrations of the lowest forms that a learned potential proposed, at 25 °C. Any CCSD(T) has ωB97M-V's outer waters. All methods share their arrangements, which scatter by about 6 kJ/mol a solute, so small differences between members may be chance. Against 76 potentials that were measured, or follow from measured constants, ωB97M-V's values with 12 outer waters were 0.20 V off on average (34% of their mean size), with a mean error of +0.12. The other methods' average misses were: PBE0-D3(BJ) 0.19, r²SCAN-D4 0.31, CCSD(T) 0.08 (on 12). Between like-charged cases that differ only in the ion or the ligand, the 104 changes were off by 35% of their measured mean size, and 96% of the 83 of 0.2 V or more had the right sign. Within one oxidation state, the 46 changes were off by 14% of their measured mean size, and 100% of the 35 of 0.2 V or more had the right sign. The check of ωB97M-V, whose marks were 0.3 V, 50% and 85%, was passed."], "members": [{"member": "chloride", "note": "[VOCl(OH)(H₂O)₃]⁺ + H⁺ + e⁻ ⇌ [VOCl(H₂O)₄]⁺.", "ωB97M-V": 1.58, "PBE0-D3(BJ)": 1.4, "r²SCAN-D4": 0.77}, {"member": "fluoride", "note": "[VOF(OH)(H₂O)₃]⁺ + H⁺ + e⁻ ⇌ [VOF(H₂O)₄]⁺.", "ωB97M-V": 1.49, "PBE0-D3(BJ)": 1.29, "r²SCAN-D4": 0.67}], "agreement": {"margin": 0.05, "all methods": {"on_each_member's_sign": {"agree": 2, "disagree": 0}, "on_each_pair's_order": {"agree": 1, "disagree": 0}}, "PBE0-D3(BJ) against ωB97M-V": {"on_each_member's_sign": {"agree": 2, "disagree": 0}, "on_each_pair's_order": {"agree": 1, "disagree": 0}, "mean_difference": -0.19, "mean_absolute_difference_as_percent_of_the_mean_size": 12.4, "mean_absolute_difference_in_changes_between_members_as_percent_of_their_mean_size": 22.2}, "r²SCAN-D4 against ωB97M-V": {"on_each_member's_sign": {"agree": 2, "disagree": 0}, "on_each_pair's_order": {"agree": 1, "disagree": 0}, "mean_difference": -0.815, "mean_absolute_difference_as_percent_of_the_mean_size": 53.1, "mean_absolute_difference_in_changes_between_members_as_percent_of_their_mean_size": 11.1}}}, {"quantity": "standard potential against the hydrogen electrode, in V, with no outer waters", "methods_and_checks": ["Single points in def2-TZVPD and SMD water, with any CCSD(T) in a local approximation (DLPNO) and near its basis limit, on B3LYP-D4's structures and vibrations of the lowest forms that a learned potential proposed, at 25 °C. Each species' form was chosen by ωB97M-V, allowing for outer waters, and so needn't be its lowest without them, or in another method. Against 76 potentials that were measured, or follow from measured constants, ωB97M-V's values with no outer waters were 0.47 V off on average (83% of their mean size), with a mean error of +0.43. The other methods' average misses were: PBE0-D3(BJ) 0.36, r²SCAN-D4 0.27, LC-ωPBE-D3(BJ) 0.44, CCSD(T) 0.29 (on 12). Between like-charged cases that differ only in the ion or the ligand, the 104 changes were off by 29% of their measured mean size, and 99% of the 83 of 0.2 V or more had the right sign. Within one oxidation state, the 46 changes were off by 18% of their measured mean size, and 100% of the 35 of 0.2 V or more had the right sign. The check of ωB97M-V, whose marks were 0.3 V, 50% and 85%, was missed."], "members": [{"member": "chloride", "note": "[VOCl(OH)(H₂O)₃]⁺ + H⁺ + e⁻ ⇌ [VOCl(H₂O)₄]⁺.", "ωB97M-V": 1.65, "PBE0-D3(BJ)": 1.46, "r²SCAN-D4": 0.85, "LC-ωPBE-D3(BJ)": 1.67}, {"member": "fluoride", "note": "[VOF(OH)(H₂O)₃]⁺ + H⁺ + e⁻ ⇌ [VOF(H₂O)₄]⁺.", "ωB97M-V": 1.47, "PBE0-D3(BJ)": 1.3, "r²SCAN-D4": 0.68, "LC-ωPBE-D3(BJ)": 1.47}], "agreement": {"margin": 0.05, "all methods": {"on_each_member's_sign": {"agree": 2, "disagree": 0}, "on_each_pair's_order": {"agree": 1, "disagree": 0}}, "PBE0-D3(BJ) against ωB97M-V": {"on_each_member's_sign": {"agree": 2, "disagree": 0}, "on_each_pair's_order": {"agree": 1, "disagree": 0}, "mean_difference": -0.18, "mean_absolute_difference_as_percent_of_the_mean_size": 11.5, "mean_absolute_difference_in_changes_between_members_as_percent_of_their_mean_size": 11.1}, "r²SCAN-D4 against ωB97M-V": {"on_each_member's_sign": {"agree": 2, "disagree": 0}, "on_each_pair's_order": {"agree": 1, "disagree": 0}, "mean_difference": -0.795, "mean_absolute_difference_as_percent_of_the_mean_size": 51.0, "mean_absolute_difference_in_changes_between_members_as_percent_of_their_mean_size": 5.6}, "LC-ωPBE-D3(BJ) against ωB97M-V": {"on_each_member's_sign": {"agree": 2, "disagree": 0}, "on_each_pair's_order": {"agree": 1, "disagree": 0}, "mean_difference": 0.01, "mean_absolute_difference_as_percent_of_the_mean_size": 0.6, "mean_absolute_difference_in_changes_between_members_as_percent_of_their_mean_size": 11.1}}}]}